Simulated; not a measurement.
{"formula": "CrMnCuAu", "space_group": "I-4m2", "property": "plasma frequency and Fermi velocity", "method": {"name": "r²SCAN", "program": "The DFT code and BoltzTraP2 26.3.1", "known_error": "In our tests on 28 metals, its plasma frequencies missed the measured ones by 13% in the median and were mostly too high, most of all in the magnets Fe and FeSn, at 1.7 and 2.6 times the measured."}, "notes": ["BoltzTraP2 interpolated the bands from 301 irreducible k-points. The sums over the Fermi surface are at 300 K, without spin–orbit coupling. The plasma frequency is Drude's, unscreened. All electrons are taken to have one mean free path λ, which isn't calculated. Correlations that make electrons heavier are left out.", "These are the figures of the magnetic order that is given, and can change much with that order.", "The remaining notes are on the crystal's structure and ground state.", "r²SCAN puts the magnetic metals Cr, Fe and Co too low in energy beside many of their compounds, so one that has been made can seem unstable, most of all where that element is among its competing phases.", "r²SCAN can give a metal moments that are too large, or that the real one lacks, and can choose the wrong order."], "values": {"plasma_frequency_eV": 5.23, "rms_fermi_velocity_1e5_m_per_s": 6.01, "resistivity_times_mean_free_path_1e-16_ohm_m2": 11.5, "lowest_plasma_frequency_eV": 4.87, "highest_plasma_frequency_eV": 5.88, "resistivity_times_mean_free_path_along_best_axis_1e-16_ohm_m2": 8.93, "resistivity_times_mean_free_path_along_worst_axis_1e-16_ohm_m2": 13.4, "spin_polarisation_of_current_percent": 26}, "structure": {"cell": {"a": 3.873, "c": 7.759}, "sites": [["Cr", "2a", 0, 0, 0], ["Mn", "2c", 0, 0.5, 0.25], ["Cu", "2d", 0, 0.5, 0.75], ["Au", "2b", 0, 0, 0.5]], "relaxed_in": "r²SCAN", "starting_structure": "a calculated one from the Alexandria database"}, "ground_state": {"method": "r²SCAN", "program": "dft", "energy_above_hull_meV_per_atom": 39, "magnetic_order": "ferrimagnetic"}, "notes_on_the_results": {"notes": ["The plasma frequency is 4.87 eV in the ab plane and 5.88 along c, with a root mean square of 5.23.", "The resistivity times λ is 13.4 × 10⁻¹⁶ Ω m² in the ab plane and 8.93 along c, with a harmonic mean of 11.5.", "The mean plasma frequency is 4.16 eV for the majority spin and 3.17 eV for the minority spin, which add in squares. In these sums the two spins have 0.21 and 0.21 states per eV and atom, with root-mean-square velocities of 6.76 and 5.15 × 10⁵ m/s. With one relaxation time, the current's spin polarisation is 26%, in favour of the majority spin."]}, "run_times": {"this_property": ["r²SCAN single point with band energies (4 atoms, 3,456 k-points, bands at 114 k-points, spin-polarised): 41 s on 4 vCPUs (AMD EPYC).", "r²SCAN single point with band energies, 2 runs (4 atoms, 3,456 k-points, spin-polarised): 17 s (bands at 320 k-points) and 20 s (bands at 301 k-points) on 16 vCPUs (AMD EPYC).", "BoltzTraP2, band interpolation and Boltzmann transport, 2 runs (4 atoms, 6 bands): 12 s (114 irreducible k-points) and 12 s (301 irreducible k-points) on 4 vCPUs (AMD EPYC).", "Together these used 14 vCPU-minutes."]}}